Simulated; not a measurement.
{"formula": "ZrSnSe3", "space_group": "Pnma", "property": "band gap", "method": {"name": "HSE06, without phonons or spin–orbit coupling, but for the values that name the coupling", "program": "dft", "known_error": "In our tests on 150 semiconductors to which it gave 1 to 4 eV, HSE06 missed the measured gap by 0.3 eV on average, and was up to about 1 eV too narrow in ionic ones."}, "notes": ["HSE06's band edges were sought on its k-mesh, at points where the ground state's bands lie at or near their edges, and where its own levels pointed to a narrower gap. So a place that symmetry doesn't fix is usually taken from those bands, and is only rough.", "The change that spin–orbit coupling makes to the gap is from HSE06 made self-consistent with it.", "Coordinates of k are in the reciprocal axes of the conventional cell."], "values": {"band_gap_eV": 1.19, "gap_type": "direct", "valence_top_at": "near k = (0.22, 0, 0)", "conduction_bottom_at": "near k = (0.22, 0, 0)", "least_direct_gap_eV": 1.19, "band_gap_with_spin_orbit_eV": 1.16, "least_direct_gap_with_spin_orbit_eV": 1.16}, "measured": ["Measured: band gap 1.0 eV (orthorhombic needle-like phase, single crystal, 300 K, spectroscopic ellipsometry).", "Measured: band gap 1.07 eV (orthorhombic needle-like phase, powder, diffuse reflectance)."], "structure": {"cell": {"a": 9.707, "b": 3.859, "c": 14.479}, "sites": [["Zr", "4c", 0.159, 0.25, 0.049], ["Sn", "4c", 0.0509, 0.25, 0.6657], ["Se", "4c", 0.0148, 0.25, 0.8898], ["Se", "4c", 0.1705, 0.25, 0.4885], ["Se", "4c", 0.2673, 0.25, 0.2187]], "relaxed_in": "r²SCAN+rVV10", "starting_structure": "a calculated one from the Alexandria database"}, "ground_state": {"method": "r²SCAN+rVV10", "program": "dft", "energy_above_hull_meV_per_atom": 0, "band_gap_eV": 0.88, "band_gap_with_spin_orbit_eV": 0.85, "magnetic_order": "none"}, "notes_on_the_results": {"notes": ["The conduction bands are as low at Γ, to within 0.01 eV."]}, "run_times": {"this_property": ["HSE06 single point with band energies (20 atoms, 32 k-points, bands at 6 k-points): 51 s on 32 vCPUs (AMD EPYC).", "HSE06 single point with band energies (20 atoms, 10 k-points, bands at 2 k-points): 27 s on 16 vCPUs (AMD EPYC).", "HSE06+SOC single point with band energies (20 atoms, 10 k-points, bands at 2 k-points): 2.0 min on 32 vCPUs (AMD EPYC).", "Together these used 98 vCPU-minutes."]}}